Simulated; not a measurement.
{"formula": "YAgTe2", "space_group": "C2", "property": "orbital make-up of the electronic states", "method": {"name": "r²SCAN+rVV10, with Löwdin's projections of the states", "program": "our DFT code", "known_error": "In our tests on 61 crystals, our DFT code and VASP agreed within 0.05 eV on a centre and 1 point on a share nine times in ten, but another choice of orbitals often changes a share by 10 to 60% of itself, and typically moves a centre by 0.1 eV, or by 0.3 for an early metal's d and 0.7 for a metal's p."}, "notes": ["Our DFT code projects the states on free atoms' orbitals, made orthogonal by Löwdin's method, and our own script averages over energy, so counts and shares are approximate.", "A shell's centre is the mean energy of the middle 80% of its filled states, over all its element's atoms, and its marks are the means around their 10% and 90% points. Its count includes its share of the bonds, so a formally empty shell has one too.", "Energies are from the valence-band top, and states are counted down to −12 eV, or −17 for Y 4d, Te 5s and Te 5p. A shell may have gaps between its marks, so its centre is a mean and needn't be a level. Weight in a distant band can pull a mark far out, and the centre too.", "The shares of the highest filled and the lowest empty state are means over any states that are degenerate with them. Those within 0.3 eV can differ, since a flatter band nearby can outweigh that state.", "The rest of the states lies in shells that aren't named, such as most elements' outer s, or in no orbital, as between the atoms. Most metals' empty p shells aren't projected on, so their neighbours' counts and shares take in part of that weight.", "The d shell of Y is wide enough to take in part of the neighbours' states, so its weight in the filled states can be too high.", "These states are calculated without spin–orbit coupling, which would split Te 5p.", "The remaining notes are on the crystal's structure and ground state.", "r²SCAN+rVV10 puts Cu's and Ag's filled d levels too high, so such a compound's gap is typically 0.6 to 1.1 eV too narrow, and can close."], "structure": {"cell": {"a": 13.876, "b": 6.092, "c": 6.1, "beta": 115.98}, "sites": [["Ag", "4c", 0.0936, 0, 0.2446], ["Y", "4c", 0.1212, 0.5959, 0.8726], ["Te", "4c", 0.1231, 0.5515, 0.3707], ["Te", "4c", 0.1326, 0.0897, 0.8336]], "relaxed_in": "r²SCAN+rVV10", "starting_structure": "a calculated one from the Alexandria database"}, "values": {"filled_shells": {"Ag 4d": {"electrons_per_atom": 9.9, "centre_eV": -4.17, "lower_mark_eV": -4.8, "upper_mark_eV": -2.7}, "Y 4d": {"electrons_per_atom": 1.9, "centre_eV": null, "lower_mark_eV": null, "upper_mark_eV": -1.3}, "Te 5s": {"electrons_per_atom": 1.7, "centre_eV": -11.09, "lower_mark_eV": -11.5, "upper_mark_eV": -9.3}, "Te 5p": {"electrons_per_atom": 4.7, "centre_eV": -2.59, "lower_mark_eV": -4.6, "upper_mark_eV": -0.9}}, "shares_within_0.3_eV_of_the_valence_band_top_percent": {"Te 5p": 79, "Ag 4d": 13, "Y 4d": 4, "Te 5s": 1, "the rest": 3}, "shares_within_0.3_eV_of_the_conduction_band_bottom_percent": {"Y 4d": 76, "Te 5p": 9, "Ag 4d": 2, "Te 5s": 1, "the rest": 12}, "shares_of_the_highest_filled_state_percent": {"Te 5p": 82, "Ag 4d": 13, "Y 4d": 2, "the rest": 2}, "shares_of_the_lowest_empty_state_percent": {"Y 4d": 80, "Te 5p": 8, "Ag 4d": 2, "Te 5s": 1, "the rest": 9}}, "ground_state": {"method": "r²SCAN+rVV10", "program": "our DFT code", "energy_above_hull_meV_per_atom": 60, "magnetic_order": "none"}, "notes_on_the_results": {"notes": ["Part of Y 4d lies far down, among the s bands, which pull its lower mark down to −9.3 eV, and can pull its centre too, which comes out at −3.21 eV, so neither is given as a value.", "The remaining notes are on the crystal's structure and ground state.", "Another structure of this formula, one from the Materials Project in space group P-42_1m, lies 58 meV per atom below the crystal."]}, "run_times": {"this_property": ["Our DFT code, r²SCAN+rVV10 single point with density of states (8 atoms, 6×6×6 k-mesh, 10×10×10 k-mesh for the density of states): 62 s on 16 vCPUs (Intel Xeon)."]}}